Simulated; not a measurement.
{"material": "amorphous SiO₂/largely crystalline HfO₂ with an oxide layer of 50% Ce and 50% Po", "family": "dipole layers between amorphous silica and largely crystalline hafnia", "design": {"dopant": "Ce", "codopant": "Po", "share": 50}, "added_cations_1e14_per_cm2": {"Ce": 3.63, "Po": 3.63}, "method": "Learned potentials made this structure. NEP89 quenched the two films, and PET-MAD relaxed them, and then, with every mass set to 25 u, melted the middle of the stack at 5000 K, held it at 3200 K for 4.5 ps, cooled it to 1400 K in 9 ps and then to 100 K, and relaxed it. r²SCAN at 500 eV (PAW, Γ point, dipole correction) then relaxed it for up to 12 steps, towards 0.12 eV/Å. Atoms tagged 0 stayed where the potentials put them, and those tagged 2 moved as one body. The undoped stacks' and crystalline oxides' values were calculated beforehand in the DFT code, with the same PAW files. A threshold shift is the vacuum step of a blank, which is the same stack with a layer of HfO₂, less this stack's.", "check_against_measurements": "This method missed its check: for six elements, differences between mean shifts were 0.32 V off, where 0.25 was allowed and predicting no change gives 0.44. That supports a large change's direction, and not its size. The other quantities are unchecked. No measured shift was compared for Ce. No measured shift was compared for Po.", "limits": "There is no silicon channel, gate metal or fixed charge, and the layer was put at the interface by hand. The potentials have no explicit long-range electrostatics. PET-MAD's energies favour large dipoles more than r²SCAN's do, so it probably exaggerates differences between layers. The slab's free faces can set its gap. The melt's height is fixed by an assumed volume for each oxide, which the added thickness mostly repeats.", "note": "This is one small glass. Its step scatters from glass to glass by 0.6 to 1.2 V, depending on the layer, so only the mean of many is a prediction. A state's shares are as the DFT code divides it among the atoms, and another division would give other shares.", "zero_of_the_shifts": "The blank only adds HfO₂ to HfO₂, which should shift nothing, yet its vacuum step lies 0.26 ± 0.05 V from that of the stack with no layer, for an unknown cause. So the zero of these shifts is unsure by about that much, and those from the blank were mostly more negative than the measured ones.", "threshold_shift_of_all_cells_V": {"mean": -0.741, "standard_error": 0.06, "cells": 122, "mean_from_the_stack_with_no_layer": -0.474}, "r2SCAN": {"vacuum_step_hafnia_less_silica_eV": 0.391, "slab_gap_eV": 0.615, "highest_filled_state_shares": {"Si": 0.0, "O": 0.95, "Hf": 0.05, "Po": 0.0, "Ce": 0.0}, "lowest_empty_state_shares": {"Si": 0.0, "O": 0.04, "Hf": 0.0, "Po": 0.0, "Ce": 0.96}, "threshold_shift_V": -1.783, "largest_force_left_eV_per_angstrom": 0.073, "dopants": {"Ce": {"effective_coordination_number": 5.1, "oxygen_bond_angstrom": 2.218, "share_of_its_oxygens_on_Si": 0.35, "share_of_its_oxygens_on_Hf": 0.6}, "Po": {"effective_coordination_number": 3.36, "oxygen_bond_angstrom": 2.063, "share_of_its_oxygens_on_Si": 0.4, "share_of_its_oxygens_on_Hf": 0.53}}, "Si_O_Si_bridges": 40, "oxygens_on_one_Si": 16, "O_O_bonds": 0}, "structure_from_the_learned_potentials": {"cell_angstrom": [10.5, 10.5, 29.0], "elements": "Si O O O O O O O O O Si Si O Si O O O O O Si O O Si Si Si O O Si O O O O O Si Si Si Si O O O Si O Si O O Si O Si O O O O O O O Si Si O O Si O Si Si O O Si O O O O O Si Hf Hf O Hf Hf O O O Hf O Hf O O O O O O O O O O O Hf Hf O O O O O O O O O O O Hf O O O Hf O Hf Hf O Hf O O Hf O Hf Hf O O Hf O O Hf O O Hf Hf O Hf O O O Hf O Hf O O Hf O Po Po O O O Po O O O O O O Ce Ce Po O Ce O O O O Ce O", "tags": "010010000000111110100001100110100011110101010110101010110010011000011110111212122212222222211122112221121221121212111212122211122111212111121221111111111111111111111111", "positions_angstrom": [[1.001, 0.464, 6.09], [0.422, 9.024, 9.853], [0.733, 9.462, 5.463], [10.414, 1.648, 5.748], [1.209, 7.634, 12.097], [9.079, 9.995, 8.427], [3.467, 5.588, 7.302], [7.79, 6.24, 5.102], [2.524, 7.428, 5.477], [0.857, 7.606, 7.415], [3.625, 1.691, 6.554], [9.263, 5.832, 5.684], [8.928, 1.924, 12.541], [1.597, 8.572, 10.886], [6.692, 3.289, 11.907], [9.216, 4.31, 11.452], [8.339, 6.773, 11.139], [1.061, 4.887, 7.651], [4.272, 8.028, 11.833], [0.24, 6.236, 8.044], [2.949, 3.075, 7.04], [9.174, 3.035, 7.781], [0.988, 7.881, 5.812], [9.033, 5.547, 10.384], [2.691, 3.887, 11.066], [4.939, 6.402, 5.154], [7.831, 2.153, 5.724], [8.0, 8.258, 11.674], [10.368, 6.108, 9.632], [4.55, 7.909, 7.234], [5.092, 1.938, 9.988], [6.599, 3.22, 7.781], [0.977, 0.293, 7.696], [2.572, 4.368, 7.914], [8.256, 2.975, 11.515], [0.055, 10.338, 8.975], [4.838, 3.858, 16.84], [7.644, 9.189, 10.369], [10.41, 6.859, 5.092], [1.889, 4.992, 11.834], [3.802, 6.824, 6.269], [8.055, 2.376, 10.012], [9.294, 2.764, 6.158], [7.958, 4.895, 9.344], [5.089, 1.95, 5.886], [4.266, 8.256, 10.234], [2.788, 4.112, 9.469], [7.906, 3.385, 8.759], [3.596, 2.924, 16.343], [3.947, 0.714, 7.787], [8.104, 8.209, 15.292], [9.305, 6.053, 7.309], [0.069, 1.058, 10.088], [6.349, 5.993, 7.264], [2.167, 2.362, 11.349], [5.257, 2.596, 11.482], [7.565, 9.588, 8.758], [6.233, 4.165, 5.327], [2.727, 7.997, 9.827], [6.339, 5.727, 5.657], [6.504, 0.295, 8.532], [4.996, 0.611, 9.045], [9.433, 8.421, 14.333], [2.498, 0.951, 5.642], [7.126, 8.416, 7.739], [6.422, 2.822, 6.194], [9.533, 4.225, 5.432], [2.119, 10.025, 11.56], [5.416, 7.316, 9.534], [4.26, 3.88, 11.565], [4.621, 9.844, 10.01], [5.906, 7.376, 7.969], [1.439, 3.065, 16.196], [3.512, 0.903, 17.524], [7.025, 9.313, 20.387], [8.75, 7.106, 23.479], [1.893, 3.981, 19.35], [1.746, 8.36, 21.895], [9.268, 6.97, 19.109], [1.75, 0.385, 22.09], [3.499, 9.772, 22.379], [5.249, 8.36, 21.897], [7.176, 5.991, 15.94], [0.002, 5.956, 23.903], [3.499, 3.149, 23.85], [8.749, 5.633, 22.093], [10.499, 8.396, 23.852], [5.248, 3.11, 21.894], [6.995, 3.148, 23.849], [6.999, 8.398, 23.854], [3.5, 0.709, 23.903], [1.74, 10.282, 18.1], [4.837, 7.225, 19.127], [6.804, 5.706, 17.986], [3.5, 4.521, 22.378], [10.499, 9.771, 22.381], [4.804, 9.366, 14.812], [7.115, 0.126, 14.134], [10.5, 3.148, 23.848], [6.998, 0.709, 23.908], [1.75, 3.111, 21.894], [8.372, 0.556, 19.112], [0.016, 2.001, 17.719], [3.5, 5.958, 23.906], [8.993, 5.449, 16.828], [8.748, 8.36, 21.897], [5.251, 0.385, 22.089], [8.697, 8.93, 19.334], [4.063, 6.273, 14.021], [5.248, 5.635, 22.09], [2.0, 1.054, 16.042], [6.999, 9.771, 22.383], [5.573, 3.222, 18.171], [1.751, 7.105, 23.477], [5.275, 9.18, 19.486], [7.066, 5.807, 13.929], [6.714, 1.44, 18.122], [8.748, 0.384, 22.094], [1.841, 7.336, 18.481], [5.25, 1.856, 23.477], [5.169, 0.73, 19.092], [8.749, 1.856, 23.478], [5.249, 7.106, 23.479], [6.998, 5.959, 23.903], [3.502, 4.726, 20.207], [5.284, 5.317, 19.384], [10.221, 1.862, 15.136], [10.5, 0.708, 23.904], [1.75, 1.858, 23.477], [1.298, 4.598, 17.547], [1.389, 4.282, 14.682], [1.697, 8.968, 19.586], [6.998, 4.522, 22.378], [5.574, 0.894, 16.548], [0.0, 4.522, 22.378], [9.964, 9.008, 17.608], [1.989, 7.117, 15.786], [3.433, 9.583, 20.276], [8.474, 5.129, 18.934], [1.752, 5.636, 22.087], [6.569, 9.514, 15.996], [3.495, 8.399, 23.849], [8.748, 3.11, 21.895], [0.174, 0.199, 16.619], [10.418, 9.654, 20.237], [0.795, 1.054, 11.992], [9.712, 1.992, 19.669], [2.568, 2.302, 18.707], [5.978, 4.308, 15.794], [4.889, 1.491, 12.568], [5.532, 6.18, 12.685], [4.161, 5.19, 17.538], [7.017, 4.896, 20.307], [9.116, 8.787, 12.726], [4.157, 9.356, 17.598], [10.204, 6.993, 14.518], [6.948, 9.279, 17.972], [0.195, 6.882, 17.028], [5.142, 9.932, 12.974], [8.186, 1.839, 14.74], [8.21, 0.654, 16.461], [3.808, 7.362, 16.901], [8.222, 3.028, 18.739], [10.423, 4.266, 19.998], [10.347, 9.632, 14.899], [5.863, 7.477, 16.191], [1.688, 6.146, 13.67], [6.634, 8.134, 12.553]]}, "structure_after_r2SCAN": {"cell_angstrom": [10.5, 10.5, 29.0], "elements": "Si O O O O O O O O O Si Si O Si O O O O O Si O O Si Si Si O O Si O O O O O Si Si Si Si O O O Si O Si O O Si O Si O O O O O O O Si Si O O Si O Si Si O O Si O O O O O Si Hf Hf O Hf Hf O O O Hf O Hf O O O O O O O O O O O Hf Hf O O O O O O O O O O O Hf O O O Hf O Hf Hf O Hf O O Hf O Hf Hf O O Hf O O Hf O O Hf Hf O Hf O O O Hf O Hf O O Hf O Po Po O O O Po O O O O O O Ce Ce Po O Ce O O O O Ce O", "tags": "010010000000111110100001100110100011110101010110101010110010011000011110111212122212222222211122112221121221121212111212122211122111212111121221111111111111111111111111", "positions_angstrom": [[1.001, 0.464, 6.09], [0.429, 9.029, 9.811], [0.733, 9.462, 5.463], [10.414, 1.648, 5.748], [1.2, 7.639, 12.018], [9.079, 9.995, 8.427], [3.467, 5.588, 7.302], [7.79, 6.24, 5.102], [2.524, 7.428, 5.477], [0.857, 7.606, 7.415], [3.625, 1.691, 6.554], [9.263, 5.832, 5.684], [8.951, 1.894, 12.448], [1.608, 8.603, 10.844], [6.698, 3.289, 11.872], [9.217, 4.304, 11.423], [8.311, 6.776, 11.075], [1.061, 4.887, 7.651], [4.279, 8.016, 11.814], [0.24, 6.236, 8.044], [2.949, 3.075, 7.04], [9.174, 3.035, 7.781], [0.988, 7.881, 5.812], [9.035, 5.543, 10.368], [2.68, 3.86, 11.049], [4.939, 6.402, 5.154], [7.831, 2.153, 5.724], [8.001, 8.254, 11.636], [10.368, 6.11, 9.625], [4.55, 7.909, 7.234], [5.089, 1.94, 9.981], [6.599, 3.22, 7.781], [0.977, 0.293, 7.696], [2.572, 4.368, 7.914], [8.259, 2.967, 11.476], [0.049, 10.36, 8.977], [5.017, 3.878, 16.566], [7.614, 9.204, 10.361], [10.41, 6.859, 5.092], [1.876, 5.01, 11.734], [3.802, 6.824, 6.269], [8.047, 2.358, 9.984], [9.294, 2.764, 6.158], [7.954, 4.895, 9.33], [5.089, 1.95, 5.886], [4.271, 8.259, 10.229], [2.799, 4.042, 9.447], [7.906, 3.385, 8.759], [3.769, 2.946, 16.092], [3.947, 0.714, 7.787], [8.24, 8.221, 15.173], [9.305, 6.053, 7.309], [0.065, 1.058, 10.1], [6.349, 5.993, 7.264], [2.131, 2.362, 11.408], [5.249, 2.608, 11.473], [7.565, 9.588, 8.758], [6.233, 4.165, 5.327], [2.743, 8.025, 9.788], [6.339, 5.727, 5.657], [6.504, 0.295, 8.532], [4.998, 0.615, 9.042], [9.547, 8.415, 14.199], [2.498, 0.951, 5.642], [7.126, 8.416, 7.739], [6.422, 2.822, 6.194], [9.533, 4.225, 5.432], [2.105, 10.047, 11.532], [5.419, 7.312, 9.529], [4.252, 3.887, 11.544], [4.634, 9.849, 10.01], [5.906, 7.376, 7.969], [1.618, 3.116, 16.107], [3.674, 0.907, 17.264], [7.114, 9.427, 20.13], [8.831, 7.249, 23.189], [1.991, 3.881, 19.264], [1.827, 8.503, 21.604], [9.435, 7.031, 18.92], [1.83, 0.529, 21.799], [3.58, 9.915, 22.088], [5.329, 8.503, 21.606], [7.378, 5.99, 15.752], [0.083, 6.099, 23.612], [3.58, 3.292, 23.559], [8.83, 5.777, 21.803], [10.58, 8.539, 23.561], [5.328, 3.253, 21.603], [7.076, 3.291, 23.558], [7.079, 8.542, 23.564], [3.581, 0.852, 23.613], [1.968, 10.228, 17.758], [4.944, 7.24, 18.857], [6.959, 5.747, 17.742], [3.58, 4.664, 22.088], [10.58, 9.914, 22.091], [4.794, 9.329, 14.703], [7.172, 0.084, 13.98], [10.58, 3.291, 23.557], [7.079, 0.852, 23.617], [1.83, 3.254, 21.603], [8.439, 0.625, 18.904], [0.171, 1.99, 17.549], [3.58, 6.102, 23.615], [9.187, 5.462, 16.669], [8.829, 8.504, 21.606], [5.332, 0.528, 21.799], [8.796, 8.975, 19.145], [4.19, 6.216, 13.964], [5.329, 5.778, 21.8], [2.12, 1.116, 15.776], [7.079, 9.914, 22.093], [5.658, 3.291, 17.972], [1.831, 7.249, 23.186], [5.375, 9.175, 19.266], [7.216, 5.759, 13.734], [6.832, 1.542, 17.915], [8.829, 0.527, 21.804], [1.999, 7.39, 18.267], [5.33, 1.999, 23.186], [5.317, 0.749, 18.837], [8.83, 2.0, 23.188], [5.329, 7.249, 23.189], [7.078, 6.102, 23.613], [3.582, 4.786, 19.909], [5.382, 5.323, 19.086], [10.235, 1.813, 14.918], [10.58, 0.852, 23.613], [1.831, 2.001, 23.186], [1.495, 4.614, 17.467], [1.434, 4.333, 14.611], [1.784, 9.023, 19.347], [7.078, 4.665, 22.088], [5.749, 0.954, 16.311], [0.081, 4.665, 22.087], [10.139, 9.041, 17.425], [2.089, 7.214, 15.575], [3.522, 9.672, 19.968], [8.62, 5.188, 18.761], [1.832, 5.779, 21.796], [6.64, 9.468, 15.888], [3.576, 8.542, 23.558], [8.829, 3.253, 21.604], [0.329, 0.223, 16.397], [10.531, 9.838, 19.952], [0.767, 1.039, 12.005], [9.763, 2.04, 19.462], [2.723, 2.284, 18.441], [6.254, 4.209, 15.583], [4.886, 1.512, 12.561], [5.629, 6.163, 12.616], [4.364, 5.259, 17.167], [7.1, 4.961, 20.036], [9.161, 8.798, 12.614], [4.469, 9.388, 17.294], [10.271, 6.968, 14.375], [7.142, 9.13, 17.771], [0.337, 6.918, 16.89], [5.158, 9.94, 12.909], [8.203, 1.79, 14.644], [8.311, 0.625, 16.32], [3.944, 7.399, 16.626], [8.344, 3.1, 18.474], [10.487, 4.338, 19.766], [10.511, 9.618, 14.685], [5.999, 7.43, 15.898], [1.773, 6.177, 13.563], [6.653, 8.115, 12.531]]}, "run_times": ["melt and quench of 2 cells with the learned potential PET-MAD, 64 runs (168 atoms): 2,161 to 6,933 s each on 4 vCPUs (AMD EPYC, Intel Xeon).", "r²SCAN relaxation, 127 runs (168 atoms): 713 to 6,654 s each on 16 vCPUs (AMD EPYC, Intel Xeon).", "HSE06 single point, 4 runs (168 atoms): 959 to 1,657 s each on 16 vCPUs (AMD EPYC, Intel Xeon).", "r²SCAN relaxation, with no result as it passed its time limit: 21,604 s on 16 vCPUs (Intel Xeon)."]}